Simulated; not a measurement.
{"formula": "ZnV4S8", "space_group": "F-43m", "property": "magnetic ground state among collinear orders", "method": {"name": "r²SCAN", "program": "dft", "known_error": "On insulators without a U in our tests, it told rightly whether a magnet has a net moment or is an antiferromagnet in 124 of 135, missed measured ordered moments by 0.4 μB on average, and gave an order to 9 of 22 that really have none. Its competing phases and elements may have used any of our builds. Put on one zero, their energies agreed within 0.13 meV per atom in nine of ten, but about one magnetic run in fifty ended in another state."}, "notes": ["The moments are spins alone, and a site's is that within a sphere whose radius is about 0.4 of its atom's shortest bond.", "A label such as S1 counts that element's sites, in the structure's order."], "caution": "Some of these results are doubtful; see the notes after them.", "structure": {"cell": {"a": 9.764}, "sites": [["Zn", "4a", 0, 0, 0], ["V", "16e", 0.3889, 0.3889, 0.3889], ["S", "16e", 0.1358, 0.1358, 0.1358], ["S", "16e", 0.6258, 0.6258, 0.6258]], "relaxed_in": "r²SCAN", "starting_structure": "a calculated one from the Alexandria database"}, "values": {"magnetic_order": "ferromagnetic", "kind_of_order_is_decided_in_this_method": true, "net_moment_μB_per_formula_unit": 6.0, "magnetisation_T": 0.3, "site_moments_μB": {"V": 1.38, "S1": -0.06, "S2": -0.1}, "list_of_orders": [{"order": "parallel spins", "energy_meV_per_magnetic_atom": 0}, {"order": "spins opposed in none of the V–V pairs at 3.07 Å, half at 3.84 Å and half at 5.99 Å", "energy_meV_per_magnetic_atom": 9.9}, {"order": "spins opposed in none of the V–V pairs at 3.07 Å, 2/3 at 3.84 Å and 2/3 at 5.99 Å", "energy_meV_per_magnetic_atom": 13.1}, {"order": "spins opposed in 2/3 of the V–V pairs at 3.07 Å, none at 3.84 Å and 2/3 at 5.99 Å", "energy_meV_per_magnetic_atom": 226}]}, "ground_state": {"method": "r²SCAN", "program": "dft", "energy_above_hull_meV_per_atom": 0}, "notes_on_the_results": {"notes": ["By their coarse meshes of k-points, the list's energies can be several meV off.", "This is the lowest state found from seven collinear starts. The list's distances and energies, per V, are from rougher runs with fewer k-points, on the structure relaxed from parallel spins. With the two compared states relaxed and with the full k-points, the best other state lies 9.6 meV per V higher. The list leaves out further states, from +232 up. In the list, the state at +226 is a metal.", "Without a U, the gap in r²SCAN of a compound with moments on an open d shell can be several times too narrow."]}}